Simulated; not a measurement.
{"formula": "BiMnS2Cl", "space_group": "Pnma", "property": "effective masses", "method": {"name": "r²SCAN without spin–orbit coupling or phonons, as the bare bands' conductivity masses, averaged over each edge's carriers at 300 K", "program": "The DFT code and BoltzTraP2 26.3.1", "known_error": "We have no test on magnets or on bands as narrow as its holes', whose masses depend strongly on the functional, and whose real carriers often hop as small polarons."}, "notes": ["A carrier's mass is the harmonic mean over directions.", "The distance to the next band is the least at one k-point, among the states within 0.1 eV of the edge.", "Spin–orbit coupling on its heavy atoms can change the masses markedly.", "The moments are held in their order, which a real crystal may have lost at 300 K. Another order, even of nearly the same energy, can halve or double a heavy mass.", "The remaining notes are on the crystal's structure and ground state.", "Without spin–orbit coupling, the gap in r²SCAN of a compound of Pb, Bi or Po can be far wider than the real one, as it is in PbTe and Bi₂Te₃.", "With spin–orbit coupling a gap in r²SCAN is usually too narrow, so it needn't be nearer the real one than the gap without.", "r²SCAN can choose the wrong magnetic order, or give one to a crystal that really has none."], "caution": "The crystal's structure or ground state is in some doubt; see the notes after the results.", "structure": {"cell": {"a": 9.417, "b": 3.889, "c": 12.356}, "sites": [["Bi", "4c", 0.1997, 0.25, 0.0316], ["Mn", "4c", 0.4988, 0.25, 0.7589], ["S", "4c", 0.252, 0.25, 0.6782], ["S", "4c", 0.447, 0.25, 0.3835], ["Cl", "4c", 0.0612, 0.25, 0.3858]], "relaxed_in": "r²SCAN", "starting_structure": "a measured one from the Crystallography Open Database"}, "values": {"electron_mass_mₑ": 0.59, "electron_masses_by_direction_mₑ": {"along b": 0.27, "along a": 1.2, "along c": 1.7}, "electron_density_of_states_mass_mₑ": 0.77, "effective_density_of_conduction_states_at_300_K_per_cm3": 1.7e+19, "distance_to_the_next_conduction_band_of_its_spin_eV": 0.0, "hole_mass_mₑ": 3.3, "hole_masses_by_direction_mₑ": {"along a": 2.7, "along c": 3.5, "along b": 3.8}, "hole_density_of_states_mass_mₑ": 3.8, "effective_density_of_valence_states_at_300_K_per_cm3": 1.9e+20, "distance_to_the_next_valence_band_of_its_spin_eV": 0.0}, "ground_state": {"method": "r²SCAN", "program": "dft", "energy_above_hull_meV_per_atom": 0, "magnetic_order": "antiferromagnetic"}, "notes_on_the_results": {"notes": ["The magnetic cell is twice as large as the crystal's primitive cell. That folds the bands, so the next band can be the same one, brought from another wavevector.", "The remaining notes are on the crystal's structure and ground state.", "The ground state's band edges weren't searched for again with spin–orbit coupling, so its gap with that may be too wide."]}, "run_times": {"this_property": ["r²SCAN single point with band energies, 9 runs (40 atoms, 54 k-points, spin-polarised): from 53 s (bands at 26 k-points) to 3.2 min (bands at 160 k-points) on 16 vCPUs (AMD EPYC), summing to 24 min.", "BoltzTraP2, band interpolation and Boltzmann transport (40 atoms, 24 bands, 532 irreducible k-points): 15 s on 4 vCPUs (Intel Xeon).", "Together these used 6.5 vCPU-hours."]}}